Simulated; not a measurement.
{"formula": "Zn3N2", "space_group": "Ia-3", "property": "pair of antisites", "of": {"defect": "N and Zn on each other's sites", "charge": 0}, "method": {"name": "r²SCAN supercell, relaxed in a fixed cell", "program": "our DFT code", "known_error": "It wasn't checked against measurement; in our tests larger cells changed it by up to 0.52 eV, and may change it by more where the two atoms aren't neighbours or leave their sites."}, "notes": ["Only the neutral defect was calculated, though in a crystal with a gap a charged one may cost less.", "An element's sites are numbered in the order in which the structure lists them."], "caution": "The crystal's structure or ground state is in some doubt; see the notes after the results.", "structure": {"cell": {"a": 9.716}, "sites": [["Zn", "48e", 0.0997, 0.1484, 0.6234], ["N", "8a", 0, 0, 0], ["N", "24d", 0.2706, 0, 0.25]], "relaxed_in": "r²SCAN", "starting_structure": "a calculated one from the Materials Project"}, "values": {"energy_to_exchange_two_nearby_atoms_eV": null}, "ground_state": {"method": "r²SCAN", "program": "our DFT code", "energy_above_hull_meV_per_atom": 0, "magnetic_order": "none"}, "notes_on_the_results": {"notes": ["Its energy isn't settled. Of the 22 atoms over 5.0 Å away, it moves 1 by more than the 0.5 Å that is allowed. The largest such move is Zn's 0.81 Å, so the supercell may be too small for it, or the crystal unstable. The electrons or holes that it frees crowd the bands of so small a supercell, which can make its energy far too high. In a supercell of 80 atoms that repeats every 9.7 Å, the calculation gave 3.43 eV for the exchange of N2–Zn (3.70 Å). That is after 3.54 eV was taken off, by an estimate, for electrons or holes that crowd the bands. A lone swap's energy in this crystal may be very different, so nothing here counts as a value. A learned potential (PET-OMat) gave DFT its first guess. N2–Zn (1.99 Å), N2–Zn (2.28 Å), N2–Zn (2.05 Å), N1–Zn (2.11 Å), N2–Zn (4.14 Å) and N2–Zn (4.24 Å) don't count, since on relaxing one of the two atoms goes back to its own site, or to another site of its element, or a like atom takes the site that it left.", "The remaining notes are on the crystal's structure and ground state.", "Only estimates put some other structures of this formula higher, so one may still be lower. They rest partly on a stored DFT result in ABINIT's r²SCAN, shifted by a fit to the scale of our DFT code's r²SCAN, and partly on a structure that a learned potential relaxed, and DFT didn't.", "In r²SCAN, a gap as narrow as this crystal's is often half the real one, or less."]}, "run_times": {"this_property": ["The learned potential PET-OMat, relaxations of a supercell with an antisite pair, 2 runs (80 atoms): 44 s (4 defect positions) and 81 s (9 defect positions) on 16 vCPUs.", "Our DFT code, r²SCAN relaxation in a fixed cell, 12 runs (80 atoms, 3×3×3 k-mesh): from 2.1 min (7 steps) to 6.0 min (19 steps) on 16 vCPUs (AMD EPYC), summing to 51 min.", "Our DFT code, r²SCAN single point, 23 runs: from 10 s (40 atoms, 108 k-points) to 5.7 min (80 atoms, 3×3×3 k-mesh, spin-polarised) on 16 vCPUs, summing to 62 min.", "Our DFT code, r²SCAN single point (40 atoms, 54 k-points): 18 s on 4 vCPUs (AMD EPYC).", "Together these used 31 vCPU-hours.", "Its runs, timed or not, include those on the perfect crystal."]}}